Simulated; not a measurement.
{"formula": "Y2PdAu8", "space_group": "Immm", "property": "plasma frequency and Fermi velocity", "method": {"name": "r²SCAN", "program": "The DFT code and BoltzTraP2 26.3.1", "known_error": "In our tests on 28 metals, its plasma frequencies missed the measured ones by 13% in the median and were mostly too high, most of all in the magnets Fe and FeSn, at 1.7 and 2.6 times the measured."}, "notes": ["BoltzTraP2 interpolated the bands from 6132 irreducible k-points. The sums over the Fermi surface are at 300 K, without spin–orbit coupling. The plasma frequency is Drude's, unscreened. All electrons are taken to have one mean free path λ, which isn't calculated. Correlations that make electrons heavier are left out."], "values": {"plasma_frequency_eV": 4.34, "rms_fermi_velocity_1e5_m_per_s": 6.01, "resistivity_times_mean_free_path_1e-16_ohm_m2": 16.6, "lowest_plasma_frequency_eV": 4.21, "highest_plasma_frequency_eV": 4.49, "resistivity_times_mean_free_path_along_best_axis_1e-16_ohm_m2": 16.5, "resistivity_times_mean_free_path_along_worst_axis_1e-16_ohm_m2": 16.7}, "structure": {"cell": {"a": 4.902, "b": 6.799, "c": 12.936}, "sites": [["Y", "4i", 0, 0, 0.294], ["Pd", "2a", 0, 0, 0], ["Au", "4h", 0, 0.2179, 0.5], ["Au", "4j", 0.5, 0, 0.1626], ["Au", "8l", 0, 0.2968, 0.1284]], "relaxed_in": "r²SCAN", "starting_structure": "a calculated one from the Alexandria database"}, "ground_state": {"method": "r²SCAN", "program": "dft", "energy_above_hull_meV_per_atom": 87, "magnetic_order": "none"}, "notes_on_the_results": {"notes": ["The plasma frequency is 4.49 eV along c, 4.32 along a and 4.21 along b, with a root mean square of 4.34. On their own k-mesh, these sums have 0.39 states per eV and atom at the Fermi level.", "The resistivity times λ is 16.5 × 10⁻¹⁶ Ω m² along b, 16.7 along c and 16.7 along a, with a harmonic mean of 16.6.", "The remaining notes are on the crystal's structure and ground state.", "The crystal's relaxation began in space group C2/m with 11 atoms in the primitive cell, and ended within 0.03 Å of the higher symmetry of space group Immm."]}, "run_times": {"this_property": ["r²SCAN single point with band energies, 17 runs (11 atoms, 243 k-points): from 20 s (bands at 102 k-points) to 83 s (bands at 876 k-points) on 16 vCPUs (Intel Xeon), summing to 14 min.", "BoltzTraP2, band interpolation and Boltzmann transport, 4 runs (11 atoms, 6 bands): from 6 s (102 irreducible k-points) to 24 s (2,071 irreducible k-points) on 4 vCPUs (Intel Xeon), summing to 44 s.", "BoltzTraP2, band interpolation and Boltzmann transport (11 atoms, 6 bands, 6,132 irreducible k-points): 2.3 min on 32 vCPUs (Intel Xeon).", "Together these used 4.9 vCPU-hours."]}}